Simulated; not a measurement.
{"formula": "Mg2CdTe3", "space_group": "Cc", "property": "point defect", "of": {"defect": "Te vacancy", "site": ["Te", "4a", 0.3733, 0.0853, 0.122]}, "method": {"name": "HSE06 supercell at one k-point, with the atoms held where r²SCAN+rVV10 left them after a search in PBEsol, and corrected for its size", "program": "VASP 6.6.1, with our DFT code for the band gap and the permittivities, and pydefect 0.10.1 for the correction", "known_error": "Seven anion vacancies' levels were 0.5 eV from measured ones on average."}, "notes": ["Charges from +2 to −2 were calculated, in a supercell of 48 atoms whose images lie 12.1 Å apart. There, at one mean-value k-point, away from Γ, VASP relaxed 17 defect structures with PBEsol, and then, with r²SCAN+rVV10, the best at each charge that the defect held. A relaxation stops, often at its first step in the second functional, once it is predicted to gain under 4 meV more in the first or 8 meV in the second, and that gain is counted. One that runs out of steps may have up to 50 meV left. The size correction (after Kumagai and Oba) uses a static permittivity of 8.1 to 8.2 by axis. Of three sites it is on the one that is lowest at a charge of +2, by 0.16 and 0.16 eV in PBEsol. Its other charges were started only there, and on another site its levels may differ.", "Only the nearest neighbours are listed, so longer bonds may be left out.", "The remaining notes are on the crystal's structure and ground state.", "The gap in r²SCAN+rVV10 is typically 20 to 30% too narrow, by our tests.", "With spin–orbit coupling a gap in r²SCAN+rVV10 is usually too narrow, so it needn't be nearer the real one than the gap without."], "caution": "Some of these results are doubtful; see the notes after them.", "structure": {"cell": {"a": 7.914, "b": 13.713, "c": 7.921, "beta": 109.45}, "sites": [["Mg", "4a", 0, 0.0831, 0], ["Mg", "4a", 0.0017, 0.2495, 0.5001], ["Cd", "4a", 0.0016, 0.4161, 1.0007], ["Te", "4a", 0.3733, 0.0853, 0.122], ["Te", "4a", 0.3748, 0.2524, 0.6272], ["Te", "4a", 0.3806, 0.4166, 0.1272]], "relaxed_in": "r²SCAN+rVV10", "starting_structure": "a calculated one from the Alexandria database"}, "values": {"host_band_gap_eV": 2.71, "stable_charges": [2, 0, -2], "further_charges_may_be_stable": true, "transition_levels": [{"charges": "+2/0", "above_valence_band_eV": 1.36, "below_conduction_band_eV": 1.35}, {"charges": "0/-2", "above_valence_band_eV": 2.36, "below_conduction_band_eV": 0.35}]}, "ground_state": {"method": "r²SCAN+rVV10", "program": "our DFT code", "energy_above_hull_meV_per_atom": 2, "magnetic_order": "none"}, "notes_on_the_results": {"notes": ["VASP then ran HSE06 on five of the defect's structures and on the perfect cell, with the atoms held. Those are the states that were stable in r²SCAN or might become so, and the hybrid hasn't tested any other charge. The valence-band top is the perfect cell's highest level, moved by r²SCAN's step from its k-point to the true top, and the gap of 2.7 eV is HSE06's by our DFT code. These values leave out spin–orbit coupling, which narrows the ground state's gap by 0.26 eV.", "As the Fermi level rises through the gap, the defect's charge goes from +2 to 0, then −2. (+2/0) lies 1.36 eV above the valence-band top and 1.35 eV below the conduction-band bottom. It takes more than one electron at once (negative U), and there the charge +1 lies 0.48 eV higher. (0/−2) lies 2.36 eV above the valence-band top and 0.35 eV below the conduction-band bottom. It takes more than one electron at once, but there the charge −1 lies 0.07 eV higher, so near that a negative U isn't shown.", "Counting from the valence-band top, the study from r²SCAN+rVV10's energies, in the same gap, has (+2/0) at 1.18 eV; (0/−2) at 2.28 eV.", "At a charge of +2, its 2 nearest Mg (at first 2.78 Å away) move about 0.75 Å outwards, and its 2 nearest Cd (at first 2.83 Å away) move about 0.75 Å outwards. At a charge of 0, its 2 nearest Mg (at first 2.78 Å away) move by 0.1 to 0.5 Å outwards, and its 2 nearest Cd (at first 2.83 Å away) move about 0.85 Å inwards. At a charge of −2, one Cd atom nearby moves 1.4 Å towards the site, and then has 1 Mg at 2.82 Å, 2 Te at 3.10 Å and 1 Cd at 3.47 Å, while one other Cd atom moves 1.2 Å towards the site.", "HSE06 often makes so wide a gap too narrow, by a few tenths of an eV or, in the widest, by over 2 eV, so levels may lie further from one edge or both than is given, and one just inside the true gap may be missed."]}, "run_times": {"this_property": ["Our DFT code, r²SCAN single point, 2 runs (12 atoms): 36 s (3×3×3 k-mesh) and 56 s (96 k-points) on 4 vCPUs (Intel Xeon Platinum 8488C).", "Our DFT code, r²SCAN single point with band energies, 3 runs (12 atoms): from 12 s (3×3×3 k-mesh, bands at 5 k-points) to 37 s (3×3×3 k-mesh, bands at 80 k-points) on 4 vCPUs (AMD EPYC), summing to 81 s.", "Our DFT code, HSE06 single point with band energies (12 atoms, 3×3×3 k-mesh, bands at 1 k-point): 86 s on 16 vCPUs (AMD EPYC).", "Our DFT code, r²SCAN DFPT Γ-point phonons, permittivity and Born charges with their ground state (12 atoms, 36 k-points, further k-points of its own for the field's response): 77 s on 16 vCPUs (AMD EPYC).", "pydefect, finite-size charge corrections, 21 runs: 2 to 3 s each on 4 vCPUs, summing to 49 s.", "Its runs, timed or not, include those on the perfect crystal, and the semilocal search for the defect's structures."]}}